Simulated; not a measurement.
{"property": "adsorption energy", "adsorbate": "CoCp2", "adsorbate_name": "bis(cyclopentadienyl)cobalt", "adsorbate_formula": "C10H10Co", "surface": "bare Cu(100)", "series": ["Adsorption of the compounds MCp2 on bare Cu(100), changing the central atom M"], "definition": "The energy of the slab with one adsorbate, less those of the relaxed clean slab and the free adsorbate, so that a negative one means binding. It has no zero-point, thermal or spin–orbit term.", "method": "Plane-wave PAW DFT, with a dipole correction and Gaussian smearing of 0.2 eV, extrapolated to none. r²SCAN+rVV10 relaxed the slabs at a cutoff of 570 eV with a shifted 2×2 mesh, and their energies are single points with a shifted 4×4 mesh. rev-vdW-DF2 and vdW-DF2 each relaxed the lowest structure and its references again, with no search of its own (so a looser form may be lower in it) and with the slab scaled to its own lattice, at 510 eV (570 for vdW-DF2). The free adsorbate is in a box, at Γ with 0.01 eV of smearing, relaxed from a conformer that the learned potential OrbMol chose. The DFT code's cutoffs are the middle of a smooth edge, and its single points have its search for lower electronic states. Its runs with the adsorbate are spin-polarised, with a free moment.", "slab": "The slab was cut from the bulk crystal, with 4 atomic layers. The lowest 2 are held at the bulk's places. Its cell has 64 Cu, and one adsorbate on one side, which is 0.99 per nm².", "search": "The learned potential PET-MAD with D3 and another learned potential proposed poses from 240 starts and 48 further moves. DFT took a few steps in 14 trials, and went on to relax 2. The search was for the whole molecule, and didn't look for its reactions, whose products may lie much lower. A further search with PET-MAD, from 80 more starts, let the molecule's ligands slip on its metal, and DFT's trials include its best whole poses. Starts were put in contact, so a barrier may lie between the gas and a structure here.", "known_errors": "Against 16 measured energies of NH₃ and small organic molecules on Cu, Ag, Au and Pt, r²SCAN+rVV10 failed our check. It missed them by 0.22 eV on average (31% of their mean), always binding too strongly, and changes between like cases by 0.22 eV (42%). The other methods' errors in the energies were 11% in rev-vdW-DF2, 34% in vdW-DF2 and 55% in RPBE (4 cases). None of those adsorbates had Co. Against the RPA on its own structures, on Cu, Ru, Mo and TiN, r²SCAN+rVV10 bound molecules more strongly by 0.42 eV on average (44%, in 38 cases), and atoms and radicals by 0.45 eV (12%, in 17). rev-vdW-DF2 did so by 21% and 13%. In 70 random cases, two searches that were at least as thorough as this one differed by over 0.05 eV in five (by up to 1.2 eV, or about 50%), and in a sixth only one of them found a minimum with the molecule whole. So a lower structure is missed in a few per cent or more. In 25 cases, 1.3 to 2 times the area moved the energy by 0.02 eV on average (1%), and 0.19 at most. On ten metallic faces two more held layers moved CO's and O's energies by 0.06 eV on average (2%), and by 0.13 at most.", "adsorption_energy_eV": {"r²SCAN+rVV10": -1.23, "rev-vdW-DF2": -1.12, "vdW-DF2": -0.73}, "agreement": "The 3 functionals agree on the sign. They span 0.50 eV, or 41% of r²SCAN+rVV10's value.", "log10_of_the_desorption_rate_per_s": {"about": "Only an estimate, which takes the binding energy for the barrier. Its prefactor of 1e16 per second is assumed, and could be off by two or three powers of ten. Each 0.1 eV of error in the energy is about another, and r²SCAN+rVV10 mostly binds too strongly, so the true rate is probably higher, and may lie outside the range. A reaction may come first.", "150 °C": {"r²SCAN+rVV10": 1, "range_over_the_functionals": [1, 7]}, "300 °C": {"r²SCAN+rVV10": 5, "range_over_the_functionals": [5, 10]}}, "in_r²SCAN+rVV10": {"geometry": {"about": "A bond here is a distance within 0.4 Å of the sum of two covalent radii, or 0.3 Å with H, and a partial one within about 0.7 Å.", "binding": "Its C is near enough to the surface's Cu for a long or partial bond.", "bonds_to_the_surface": {"adsorbate C (which had bonds to 2 C, 1 H and 1 Co) to surface Cu": {"ang": [2.51], "bond_index_ICOBI": [0.07]}}, "height_of_its_lowest_C_over_the_outermost_Cu_ang": 2.49, "its_most_changed_bonds_free_and_adsorbed_ang": {"Co–C": [[2.123, 2.056], [2.123, 2.058], [2.065, 2.114], [2.092, 2.055]], "C–C": [[1.405, 1.436], [1.405, 1.432], [1.436, 1.414], [1.442, 1.422]]}, "largest_move_in_the_slab_but_for_H_ang": {"Cu": 0.04}, "shortest_distance_to_its_periodic_images_ang": 5.71}, "parts_of_the_energy_eV": {"straining_the_slab": 0.02, "straining_the_adsorbate": 0.05, "between_its_periodic_images_without_the_slab": 0.0, "joining_the_two_in_those_shapes": -1.3}, "rVV10's_term_within_the_whole_eV": -0.56, "bader_charges_e": {"net_on_the_adsorbate's_atoms": 0.15, "at_its_closest_bonds_before_and_after": {"adsorbate C (which had bonds to 2 C, 1 H and 1 Co)": [-0.13, -0.15], "surface Cu": [-0.02, 0.04]}}, "dipole_of_the_free_adsorbate_debye": 0.04, "work_function_clean_and_covered_eV": [4.66, 3.17], "d_band_centre_of_the_clean_site_from_the_fermi_level_eV": {"Cu": -2.5}, "moments_muB": {"free_adsorbate": 1.0, "clean_slab": 0.0, "slab_with_the_adsorbate": 0.68, "of_which_on_the_adsorbate_by_hirshfeld": 0.69}, "other_relaxed_structures": [{"binding": "No atom of it is within bonding distance of the surface, and it has no ordinary hydrogen bond.", "energy_from_the_same_zero_eV": -0.98}], "structure": {"about": "In Å, from the slab's nearest atom, with z along the outward normal.", "cell_ang": [[10.07, 0.0, 0.0], [0.0, 10.07, 0.0], [0.0, 0.0, 26.0]], "adsorbate": ["Co 1.21 1.26 4.19", "C 0.07 1.66 5.86", "C 1.28 2.42 5.91", "C 2.37 1.52 5.91", "C 1.83 0.19 5.84", "C 0.41 0.28 5.86", "H -0.93 2.07 5.82", "H 1.35 3.50 5.92", "H 3.42 1.77 5.90", "H 2.40 -0.72 5.80", "H -0.28 -0.54 5.80", "C 1.28 2.51 2.55", "C 2.40 1.63 2.53", "C 1.91 0.28 2.52", "C 0.48 0.32 2.45", "C 0.09 1.70 2.53", "H 1.31 3.58 2.61", "H 3.44 1.92 2.60", "H 2.51 -0.61 2.57", "H -0.18 -0.53 2.52", "H -0.93 2.06 2.58"], "nearest_atoms_of_the_slab": ["Cu 0.00 0.00 0.00", "Cu 2.55 0.00 -0.03", "Cu -0.01 2.56 -0.03", "Cu 2.55 2.55 -0.02", "Cu -2.52 2.54 -0.05", "Cu 5.06 2.53 -0.05", "Cu 2.53 -2.52 -0.05", "Cu 0.01 -2.52 -0.05", "Cu 2.53 5.06 -0.05", "Cu 0.01 5.07 -0.05", "Cu -2.52 0.01 -0.05", "Cu 5.06 0.01 -0.05"]}}, "as_the_other_functionals_relaxed_it": {"rev-vdW-DF2": {"lattice_longer_by_percent": 1.3, "distance_from_its_C_to_Cu_ang": 2.78}, "vdW-DF2": {"lattice_longer_by_percent": 5.4, "binding": "No atom of it is within bonding distance of the surface, and it has no ordinary hydrogen bond.", "distance_from_its_C_to_Cu_ang": 3.26}}, "orbital_levels_from_the_vacuum_eV": {"about": "An empty level within 1.2 eV of the vacuum is left out.", "r²SCAN+rVV10": {"free_adsorbate": {"highest_filled": -3.04, "lowest_empty": -2.17}}}, "runs_below": "They are those on the slab with its adsorbate, and any that ran out of memory. The references' had like inputs, and are left out with their warnings. The first steps were stopped after six on purpose, which the DFT code can call a failure.", "run_times": ["relaxations with a learned potential, and not DFT (85 atoms): 11 s on one shared H100.", "search for poses with the learned potential PET-MAD-S 1.6.0 and D3, 2 runs (85 atoms): 1,035 to 1,357 s each on 16 vCPUs (AMD EPYC).", "r²SCAN+rVV10 first steps from several poses in the DFT code, 4 runs (85 atoms): 1,579 to 3,512 s each on 8 vCPUs (Intel Xeon).", "r²SCAN+rVV10 relaxation, 2 runs (85 atoms): 818 to 2,095 s each on 8 vCPUs (AMD EPYC, Intel Xeon).", "r²SCAN+rVV10 single point, 2 runs (85 atoms): 261 to 621 s each on 32 vCPUs (AMD EPYC).", "rev-vdW-DF2 relaxation (85 atoms): 1,055 s on 8 vCPUs (Intel Xeon).", "rev-vdW-DF2 single point (85 atoms): 281 s on 32 vCPUs (AMD EPYC).", "run in the DFT code that needed more memory: 835 s on 8 vCPUs (Intel Xeon).", "vdW-DF2 relaxation (85 atoms): 517 s on 16 vCPUs (Intel Xeon).", "vdW-DF2 single point (85 atoms): 386 s on 32 vCPUs (AMD EPYC)."]}